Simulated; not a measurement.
{"formula": "Mn(OH)Cl", "space_group": "Pnma", "property": "surface energy and band edges", "of": {"face": "(1 0 0)", "termination": "OHCl, with Mn at 0.87 Å beneath it as cut"}, "method": {"name": "r²SCAN+U+rVV10 (U = 1.7 eV on Mn) on a slab, with HSE06 for the band edges that are marked so", "program": "dft", "known_error": "Magnets with a gap are untested, and on ten faces of other crystals ionisation energies were on average 0.8 eV too low in r²SCAN and 0.4 eV off in HSE06, and up to 1.7 and 1.1 too low. No slab in those tests had a U."}, "notes": ["The slab was started in the crystal's magnetic order, and no other was tried at the face.", "The band edges are the crystal's own, and leave out the face's states in the gap.", "Layers, chains or molecules can stay where the learned potential left them, with forces under the limit, so the outer atoms' moves are unsure.", "The moments are sizes, for each element's outermost atoms, however deep those lie. Each is within a sphere whose radius is about 0.4 of its atom's shortest bond, so a change in that bond at the face changes the value by that alone.", "The cut breaks 5.3 Mn–Cl (2.54 Å) and 5.3 Mn–O (2.17 Å) bonds per nm², for the two new faces together.", "With a U, the d or f electrons at a face may have several states, and no other was sought.", "The slab is bare and stoichiometric. A learned potential (PET-OMat) chose its cut and starting positions, from which r²SCAN+U+rVV10 relaxed it, with its middle held. A reconstruction may have been missed.", "The remaining notes are on the crystal's structure and ground state.", "In our tests on oxides of divalent Mn or Ni, the gap in r²SCAN with a U was mostly too narrow, by up to 1.8 eV.", "r²SCAN+U+rVV10 can choose the wrong magnetic order, or give one to a crystal that really has none."], "values": {"surface_energy_J_per_m2": 0.53, "ionisation_energy_eV": 6.3, "electron_affinity_eV": 2.5, "ionisation_energy_hse06_eV": 6.91, "electron_affinity_hse06_eV": 2.18, "gap_at_face_eV": 3.59, "filled_surface_states_above_valence_top_eV": 0.2, "tensile_surface_stress_averaged_over_directions_N_per_m": 0.6, "outer_atoms_move_out_from_slab_middle_A": {"O": -0.06, "Cl": 0.12, "H": 0.31}, "moment_within_spheres_of_topmost_atoms_μB": {"Mn": 4.06}, "their_moment_within_spheres_in_the_crystal_μB": {"Mn": 4.2}}, "structure": {"cell": {"a": 6.005, "b": 3.514, "c": 10.655}, "sites": [["Mn", "4c", 0.2246, 0.25, 0.0139], ["O", "4c", 0.4173, 0.25, 0.5929], ["H", "4c", 0.4296, 0.25, 0.6834], ["Cl", "4c", 0.0863, 0.25, 0.3616]], "relaxed_in": "r²SCAN+U+rVV10 (U = 1.7 eV on Mn)", "starting_structure": "a calculated one from the Open Quantum Materials Database", "slab": {"atoms": 96, "thickness_A": 18.0, "surface_cell": {"a": 7.03, "b": 11.22, "gamma": 108.3}}}, "ground_state": {"method": "r²SCAN+U+rVV10", "program": "dft", "energy_above_hull_meV_per_atom": 0, "magnetic_order": "antiferromagnetic"}, "notes_on_the_results": {"notes": ["Another cut of this face gives 0.62 J/m²."]}, "run_times": {"this_property": ["The learned potential PET-OMat, first guess at the structure, which DFT may not use (32 atoms): 18 s on 4 vCPUs (Intel Xeon).", "The learned potential PET-OMat, screening and relaxations of candidate slabs, 4 runs: from 3.4 min (at most 96 atoms, 1 face) to 15 min (at most 200 atoms, 6 faces) on 16 vCPUs (AMD EPYC), summing to 27 min.", "r²SCAN+U+rVV10 relaxation in a fixed cell, 10 runs (spin-polarised, cell with vacuum): from 26 s (32 atoms, 9 k-points, 4 steps) to 2.4 min (96 atoms, 6 k-points, 8 steps) on 16 vCPUs (AMD EPYC), summing to 14 min.", "r²SCAN+U+rVV10 single point, 17 runs (spin-polarised): from 9 s (32 atoms, 24 k-points) to 61 s (96 atoms, 6 k-points, cell with vacuum) on 16 vCPUs (AMD EPYC), summing to 9.4 min.", "r²SCAN+U+rVV10 single point (32 atoms, 4 k-points, spin-polarised, cell with vacuum): 29 s on 4 vCPUs (AMD EPYC).", "r²SCAN+U+rVV10 single point with band energies, 7 runs (spin-polarised): from 6 s (32 atoms, 12 k-points, bands at 1 k-point) to 3.2 min (96 atoms, 6 k-points, bands at 17 k-points, cell with vacuum) on 16 vCPUs (AMD EPYC), summing to 12 min.", "HSE06 single point with band energies (32 atoms, 12 k-points, bands at 2 k-points, spin-polarised): 52 s on 16 vCPUs (AMD EPYC).", "HSE06 single point, 5 runs (spin-polarised, cell with vacuum): from 38 s (32 atoms, 4 k-points) to 3.4 min (64 atoms, 4 k-points) on 16 vCPUs (AMD EPYC), summing to 10 min.", "Together these used 20 vCPU-hours.", "These runs were for 5 cuts of its faces together."]}}